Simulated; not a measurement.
{"formula": "InSbSe", "space_group": "Pm", "property": "point defect", "of": {"defect": "O on Se's site", "site": ["Se", "1a", 0.5966, 0, 0.864]}, "method": {"name": "r²SCAN+rVV10 supercell at one k-point, searched from several starting structures in PBEsol, corrected for its size, and set against HSE06's band edges", "program": "VASP 6.6.1, with our DFT code for the band edges and the permittivity, and pydefect 0.10.1 for the correction", "known_error": "This sort of defect wasn't checked systematically, but donors' levels deeper than 0.1 eV were 0.4 eV from measured ones on average, and anion vacancies' 0.6 eV; formation energies were 0.5 eV off for Schottky and Frenkel pairs, nearly all in halides, and a like calculation of neutral oxygen vacancies was 0.8 eV off."}, "notes": ["Charges from +2 to −2 were calculated, in a supercell of 48 atoms whose images lie 11.8 Å apart. There, at one mean-value k-point, away from Γ, VASP relaxed 18 defect structures with PBEsol, and then, with r²SCAN+rVV10, the best at each charge that the defect held. A relaxation stops, often at its first step in the second functional, once it is predicted to gain under 4 meV more in the first or 8 meV in the second, and that gain is counted. One that runs out of steps may have up to 50 meV left. The size correction (after Kumagai and Oba) uses a static permittivity of 8.3 to 11.6 by axis. Of two sites it is on the one that is lowest at a charge of 0, by 0.09 eV in PBEsol. Its other charges were started only there, and on another site its levels may differ.", "O₂ is taken as no richer than at 1000 K and 1 bar, and all else is at 0 K.", "The remaining notes are on the crystal's structure and ground state.", "Without spin–orbit coupling, a narrow gap in r²SCAN+rVV10 of a compound of Sb, Te, Hg or Tl can be too wide as well as too narrow."], "caution": "Some of these results are doubtful; see the notes after them.", "values": {"host_band_gap_eV": 1.36, "stable_charges": [0], "transition_levels": [], "formation_energy_with_fermi_level_at_valence_band_top_eV": {"0": 0.87, "-1": 2.55, "-2": 4.44}, "formation_energy_with_fermi_level_in_mid_gap_eV": 0.87, "growth_for_these_energies": {"favours_the_defect": "most", "chemical_potentials_from_elements_at_0_K_eV": {"O": -2.91, "Se": -0.91}, "in_equilibrium_with": ["the phases into which the crystal would decompose, in its place", "elemental Sb", "solid InSe from the Materials Project", "solid In₂O₃ from the Materials Project", "solid InSb from the Materials Project"]}}, "structure": {"cell": {"a": 6.799, "b": 4.072, "c": 7.56, "beta": 106.9}, "sites": [["In", "1a", 0, 0, 0], ["In", "1b", 0.4662, 0.5, 0.0224], ["Sb", "1a", 0.2002, 0, 0.3854], ["Sb", "1b", 0.4986, 0.5, 0.401], ["Se", "1a", 0.5966, 0, 0.864], ["Se", "1b", 0.0806, 0.5, 0.8069]], "relaxed_in": "r²SCAN+rVV10", "starting_structure": "a calculated one from the Alexandria database"}, "ground_state": {"method": "r²SCAN+rVV10", "program": "our DFT code", "energy_above_hull_meV_per_atom": 29, "magnetic_order": "none"}, "notes_on_the_results": {"notes": ["Aligned by the mean electrostatic potential, HSE06's valence-band top lies 0.15 eV below r²SCAN+rVV10's, and its conduction-band bottom 0.16 eV above r²SCAN+rVV10's, whose gap is 1.05 eV with the supercell's settings. These values leave out spin–orbit coupling, which narrows the ground state's gap by 0.03 eV. Unless it is said below, a deep level stays put while those edges move, so its depth changes by that edge's shift.", "The defect is neutral at every Fermi level, with no level in the gap. No negative state was found to be stable in the gap (though the crossing (0/−1) lies only 0.32 eV inside the conduction band).", "At a charge of 0, it has 3 In at 2.16 Å, where Se had 3 In at 2.64 Å, and lies 0.7 Å off the site.", "These energies put the crystal 29 meV per atom above its competing phases of other formulas, which is within the functional's error, so it is taken as level with them, which narrows the chemical potentials' range or fixes them.", "With the Fermi level at the valence-band top, the formation energy is 4.26 eV at a charge of +2. By these runs that charge is never stable, and in a larger cell the defect may not keep it.", "At a charge of −1 and −2, where it isn't stable, the last carriers may be the band's own, which only so small a cell holds near the defect. An electron that might trap itself beside it wasn't sought. Only the nearest neighbours are listed, so longer bonds may be left out."]}, "run_times": {"this_property": ["Our DFT code, r²SCAN single point, 2 runs (6 atoms): 9 s (50 k-points) and 12 s (200 k-points) on 4 vCPUs (AMD EPYC).", "Our DFT code, r²SCAN single point with band energies, 3 runs (6 atoms): from 7 s (96 k-points, bands at 4 k-points) to 22 s (50 k-points, bands at 103 k-points) on 4 vCPUs (AMD EPYC), summing to 37 s.", "Our DFT code, HSE06 single point with band energies (6 atoms, 80 k-points, bands at 5 k-points): 2.5 min on 16 vCPUs (Intel Xeon).", "Our DFT code, r²SCAN DFPT Γ-point phonons, permittivity and Born charges with their ground state (6 atoms, 120 k-points, further k-points of its own for the field's response): 2.1 min on 16 vCPUs (AMD EPYC).", "pydefect, finite-size charge corrections, 16 runs: 2 to 3 s each on 4 vCPUs (Intel Xeon), summing to 33 s.", "Its runs, timed or not, include those on the perfect crystal, and any on an element, but not those behind its hull of competing phases."]}}